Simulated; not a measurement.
{"formula": "BaSr6Ag2", "space_group": "C2/m", "property": "Bader charges", "method": {"name": "r²SCAN, with Bader's analysis of the density", "program": "our DFT code", "known_error": "In our tests on over 100 crystals, our DFT code's and VASP's mean charges of an element differed by 0.01 e in the median, and by about 0.3 e at most, in perchlorates, where our DFT code's match a calculation with all the electrons."}, "notes": ["Sites are numbered by element in the order of the structure's list, and are given only where an element's atoms differ by 0.05 e or more.", "A Bader charge is not an oxidation state: in a salt it's usually smaller, and in an alloy it also counts how the atoms share the space.", "Our own script averages the atoms' charges, and gives any maximum of the density on a bond between two like atoms of a non-metal or metalloid to those atoms.", "The remaining notes are on the crystal's structure and ground state.", "r²SCAN can give a metal moments that are too large, or that the real one lacks, and can choose the wrong order."], "caution": "Some of these results are doubtful; see the notes after them.", "values": {"mean_charges_e": null}, "structure": {"cell": {"a": 19.52, "b": 4.509, "c": 11, "beta": 113.27}, "sites": [["Ba", "2a", 0, 0, 0], ["Sr", "4i", 0.143, 0, 0.4277], ["Sr", "4i", 0.2842, 0, 0.8624], ["Sr", "4i", 0.4309, 0, 0.2874], ["Ag", "4i", 0.2863, 0, 0.3518]], "relaxed_in": "r²SCAN", "starting_structure": "a calculated one from the Alexandria database"}, "ground_state": {"method": "r²SCAN", "program": "our DFT code", "energy_above_hull_meV_per_atom": 51, "magnetic_order": "ferromagnetic", "kind_of_order_is_decided_in_this_method": false}, "notes_on_the_results": {"notes": ["A run for this analysis departs from the ground state's: a moment differs by 0.55 μB. So one of the two isn't converged, or they are in different states. For that reason its figures, which follow, don't count as the crystal's values.", "Bader charges, in e, as each element's mean: Ba +0.36, Sr +0.62 and Ag −2.03.", "Where an element's atoms differ, their charges by site are: Sr1 +0.95, Sr2 +0.70 and Sr3 +0.20.", "The atoms' regions have mean volumes, in Å³, of: Ba 58.2, Sr 44.9 and Ag 58.4.", "The remaining notes are on the crystal's structure and ground state.", "The magnetic order is undecided, since a rougher run with opposed spins, which are slight within the atomic spheres, ended near or below parallel spins and wasn't followed up."]}, "run_times": {"this_property": ["Our DFT code, r²SCAN single point with Bader charges, 2 runs (9 atoms, 225 k-points, spin-polarised): 3.0 to 3.1 min each on 16 vCPUs (AMD EPYC)."]}}